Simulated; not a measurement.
{"formula": "Y3Ga8Al3", "space_group": "Immm", "property": "relaxed structure and formation energy", "method": {"name": "r²SCAN", "program": "dft", "known_error": "On alloys and other crystals with few anions or none in our tests, it missed measured formation enthalpies by 0.05 eV per atom and volumes by 1.5% on average. Its competing phases and elements may have used any of our builds. Put on one zero, their energies agreed within 0.13 meV per atom in nine of ten, but about one magnetic run in fifty ended in another state."}, "notes": ["A learned potential took the relaxation's first steps, and DFT finished it. No distortion of lower symmetry was looked for, except any that an order of spins or orbitals brings, so the crystal may be unstable against one.", "The hull is built from a list of measured and predicted phases of these elements, in the same method. Most of those were relaxed by a learned potential and then loosely by DFT, which in a few left the potential's cell as it was.", "In our tests the cohesive energies of 22 transition metals missed by 0.4 eV per atom on average, and a compound carries its elements' errors in proportion.", "The states at the Fermi level are averaged over about 0.1 eV.", "A label such as Y1 counts that element's sites, in the structure's order.", "The formation energy is relative to hcp Y (ferromagnetic in r²SCAN, unlike the real metal; the moments lower that metal by about 40 meV per Y atom), α-Ga and fcc Al.", "Our list of phases has no other structure of this formula, so none was compared."], "structure": {"cell": {"a": 4.17, "b": 9.7, "c": 12.932}, "sites": [["Y", "2a", 0, 0, 0], ["Y", "4i", 0, 0, 0.3164], ["Ga", "8l", 0, 0.2777, 0.1369], ["Ga", "8l", 0, 0.371, 0.3339], ["Al", "2d", 0.5, 0, 0.5], ["Al", "4h", 0, 0.2159, 0.5]], "relaxed_in": "r²SCAN", "before_relaxation": {"source": "a calculated one from the Alexandria database", "space_group": "Immm", "cell": {"a": 4.2, "b": 9.827, "c": 13.024}, "sites": [["Y", "2a", 0, 0, 0], ["Y", "4i", 0, 0, 0.3163], ["Ga", "8l", 0, 0.2787, 0.1375], ["Ga", "8l", 0, 0.3716, 0.3346], ["Al", "2d", 0.5, 0, 0.5], ["Al", "4h", 0, 0.2142, 0.5]]}}, "values": {"formation_energy_eV_per_atom": -0.474, "energy_above_hull_meV_per_atom": 29, "cohesive_energy_eV_per_atom": 3.75, "band_gap_eV": 0.0, "states_at_fermi_level_per_eV_per_atom": 0.25, "unenhanced_sommerfeld_coefficient_mJ_per_K2_per_mol_of_atoms": 0.59, "density_g_per_cm3": 5.75, "volume_Å3_per_atom": 18.68, "magnetic_order": "none", "dimensions_of_bonding": 3, "is_polar": false, "nearest_neighbours_Å": {"Ga–Ga": 2.5, "Ga–Al": 2.62, "Y–Ga": 3.06}, "neighbours": {"Y1": "12 Ga (4 at 3.22 and 8 at 3.24 Å) and 4 Al at 3.46 Å", "Y2": "12 Ga (8 at 3.06 to 3.11 and 4 at 3.56 to 3.61 Å) and 4 Al (2 at 3.16 and 2 at 3.17 Å)", "Ga1": "3 Ga (2 at 2.56 and 1 at 2.70 Å), 3 Al (2 at 2.74 and 1 at 2.79 Å) and 4 Y (2 at 3.06, 1 at 3.22 and 1 at 3.56 Å) [3 more Ga at 3.54 to 3.63 Å]", "Ga2": "4 Ga (1 at 2.50, 2 at 2.56 and 1 at 2.70 Å), 1 Al at 2.62 Å and 4 Y (2 at 3.11 and 2 at 3.24 Å)", "Al1": "4 Ga at 2.79 Å, 4 Al at 2.96 Å and 4 Y at 3.16 Å [cuboctahedron]", "Al2": "6 Ga (2 at 2.62 and 4 at 2.74 Å), 2 Al at 2.96 Å and 4 Y (2 at 3.17 and 2 at 3.46 Å)"}, "lowest_mixture_of_other_formulas": [{"formula": "Y3Ga8", "space_group": "C2/m", "share_of_atoms": 0.786, "formation_energy_eV_per_atom": -0.64, "structure_is_by_analogy": true}, {"formula": "Al", "share_of_atoms": 0.214}], "energy_above_that_mixture_meV_per_atom": 29}, "notes_on_the_results": {"notes": ["The relaxed crystal is itself among the listed phases, one from Alexandria.", "No lower state came from starting with parallel or opposed spins.", "Its electrons could fill whole bands, but these overlap the next by at least 1.19 eV."]}, "run_times": {"relaxation_and_ground_state": ["The learned potential PET-MAD, first guess at the structure, which DFT may not use (14 atoms): 13 s on 4 vCPUs (AMD EPYC).", "r²SCAN single point, 4 runs (14 atoms): from 10 s (40 k-points, spin-polarised) to 12 s (180 k-points, light settings) on 4 vCPUs (AMD EPYC), summing to 44 s.", "r²SCAN single point, 9 runs: from 7 s (14 atoms, 135 k-points, spin-polarised, light settings) to 18 s (28 atoms, 90 k-points, spin-polarised, light settings) on 16 vCPUs (AMD EPYC), summing to 1.7 min.", "r²SCAN relaxation, 2 runs (14 atoms): 13 s (135 k-points, 7 steps) and 22 s (375 k-points, 6 steps) on 16 vCPUs (AMD EPYC).", "r²SCAN single point with band energies (14 atoms, 160 k-points, bands at 168 k-points): 16 s on 16 vCPUs (AMD EPYC).", "Together these used 44 vCPU-minutes."]}}